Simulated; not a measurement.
{"formula": "Ca3ZrSi2O9", "space_group": "P2_1/c", "property": "point defect", "of": {"defect": "Nb on Zr's site"}, "method": {"name": "HSE06 supercell at one k-point, with the atoms held where r²SCAN left them after a search in PBEsol, and corrected for its size", "program": "VASP 6.6.1, with our DFT code for the band gap and the permittivities, and pydefect 0.10.1 for the correction"}, "notes": ["Charges from +1 to −3 were calculated, in a supercell of 120 atoms whose images lie 12.6 Å apart. There, at one mean-value k-point, away from Γ, VASP relaxed 21 defect structures with PBEsol, and then, with r²SCAN, the best at each charge that the defect held. A relaxation stops, often at its first step in the second functional, once it is predicted to gain under 4 meV more in the first or 8 meV in the second, and that gain is counted. One that runs out of steps may have up to 50 meV left. The size correction (after Kumagai and Oba) uses a static permittivity of 10.1 to 12.6 by axis.", "VASP then ran HSE06 on four of the defect's structures and on the perfect cell, with the atoms held. Those are the states that were stable in r²SCAN or might become so, with any other spin that lay lowest in PBEsol but that neither of the two could hold, and the hybrid hasn't tested any other charge. The valence-band top is the perfect cell's highest level, moved by r²SCAN's step from its k-point to the true top, and the gap of 6.3 eV is HSE06's by our DFT code.", "Each charge's spin was chosen at a k-point that splits degenerate levels, and in PBEsol unless another came close there, so a higher one may be the true one. Only the nearest neighbours are listed, so longer bonds may be left out.", "The remaining notes are on the crystal's structure and ground state.", "The gap in r²SCAN is typically 20 to 30% too narrow, by our tests."], "caution": "Some of these results are doubtful; see the notes after them.", "values": {"host_band_gap_eV": 6.33, "stable_charges": [1, 0, -1, -2], "transition_levels": [{"charges": "+1/0", "above_valence_band_eV": 3.79, "below_conduction_band_eV": 2.55}, {"charges": "0/-1", "above_valence_band_eV": 5.13, "below_conduction_band_eV": 1.21}, {"charges": "-1/-2", "above_valence_band_eV": 6.18, "below_conduction_band_eV": 0.15}]}, "structure": {"cell": {"a": 7.374, "b": 10.181, "c": 10.425, "beta": 91.09}, "sites": [["Ca", "4e", 0.1183, 0.1721, 0.0883], ["Ca", "4e", 0.3646, 0.0788, 0.3871], ["Ca", "4e", 0.3732, 0.6955, 0.4003], ["Zr", "4e", 0.1228, 0.5643, 0.1149], ["Si", "4e", 0.1674, 0.6234, 0.6833], ["Si", "4e", 0.4017, 0.1352, 0.809], ["O", "4e", 0.0856, 0.0047, 0.2532], ["O", "4e", 0.095, 0.111, 0.511], ["O", "4e", 0.1063, 0.7363, 0.2436], ["O", "4e", 0.1418, 0.6191, 0.5308], ["O", "4e", 0.3061, 0.5002, 0.2631], ["O", "4e", 0.3425, 0.6083, 0.0154], ["O", "4e", 0.3557, 0.235, 0.2246], ["O", "4e", 0.3792, 0.1679, 0.9585], ["O", "4e", 0.3834, 0.6063, 0.7265]], "relaxed_in": "r²SCAN", "starting_structure": "a measured one from the Crystallography Open Database"}, "ground_state": {"method": "r²SCAN", "program": "our DFT code", "energy_above_hull_meV_per_atom": 0, "magnetic_order": "none"}, "notes_on_the_results": {"notes": ["As the Fermi level rises through the gap, the defect's charge goes from +1 to 0, then −1, then −2. (+1/0) lies 3.79 eV above the valence-band top and 2.55 eV below the conduction-band bottom. (0/−1) lies 5.13 eV above the valence-band top and 1.21 eV below the conduction-band bottom. (−1/−2) lies 6.18 eV above the valence-band top and 0.15 eV below the conduction-band bottom.", "Counting from the valence-band top, the study from r²SCAN's energies, in the same gap, has (+1/0) at 3.94 eV; (0/−1) at 5.16 eV; (−1/−2) at 6.09 eV.", "At a charge of +1, it has 6 O at 1.89 to 2.13 Å, where Zr had 6 O at 1.99 to 2.21 Å. At a charge of 0, with one unpaired electron and 90% of the atoms' spin on one Nb, it has 6 O at 1.92 to 2.21 Å, where Zr had 6 O at 1.99 to 2.21 Å. At a charge of −1, with two unpaired electrons and 94% of the atoms' spin on one Nb, it has 6 O at 2.08 to 2.30 Å, where Zr had 6 O at 1.99 to 2.21 Å. At a charge of −2, with three unpaired electrons and 92% of the atoms' spin on one Nb, it has 6 O at 2.25 to 2.34 Å, where Zr had 6 O at 1.99 to 2.21 Å.", "Where Nb has a partly filled d or f shell, its levels are less sure, since its structures and spins come from semilocal functionals, and a hybrid too can misplace such a shell. That near the conduction-band bottom, and at so high a charge, (−1/−2) may not lie in the gap at all, given the error of the correction for the cell's size.", "In the study in r²SCAN, the last electron at a charge of −1 and −2 is bound hardly more deeply, if at all, than one that traps itself in the perfect crystal, which gains 1.03 eV with its self-interaction avoided. So it may belong or pass to the host, and those charges may not be stable. HSE06 often makes so wide a gap too narrow, by a few tenths of an eV or, in the widest, by over 2 eV, so levels may lie further from one edge or both than is given, and one just inside the true gap may be missed."], "on_the_method": {"known_error": "Twenty donors' levels were 0.13 eV from measured ones on average, but the eight deeper than 0.1 eV were 0.3 off and the worst 1.2."}}, "run_times": {"this_property": ["Our DFT code, r²SCAN single point (60 atoms, 12 k-points): 11 s on 16 vCPUs (AMD EPYC).", "Our DFT code, HSE06 single point with band energies (60 atoms, 12 k-points, bands at 4 k-points): 5.7 min on 32 vCPUs (AMD EPYC).", "Our DFT code, r²SCAN single point with band energies (60 atoms, 36 k-points, bands at 4 k-points): 20 s on 16 vCPUs (AMD EPYC).", "Our DFT code, r²SCAN DFPT Γ-point phonons, permittivity and Born charges with their ground state (60 atoms, 12 k-points, further k-points of its own for the field's response): 5.7 min on 16 vCPUs (AMD EPYC).", "pydefect, finite-size charge corrections, 25 runs: 2 to 4 s each on 4 vCPUs, summing to 68 s.", "Its runs, timed or not, include those on the perfect crystal, and the semilocal search for the defect's structures."]}}